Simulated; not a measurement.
{"film": "amorphous Al–Sn–Zn oxide (Al:Sn:Zn = 1:2:4)", "atoms_in_a_cell": {"Al": 10, "Sn": 20, "Zn": 40, "O": 95}, "method": "Plane-wave PAW calculations in our DFT code, on periodic amorphous cells of 52 to 72 metal atoms, which a learned potential quenched and r²SCAN relaxed. The other methods are single points there, and the nuclei are at rest. DD-PBE0 has 1/ε∞ of exact exchange, and HISS is a double range-separated hybrid. DD-RSH-CAM has Thomas and Fermi's range here, counting any filled outer d shells, which isn't fitted to ε(q) as the published method's is. In the gaps that share is 0.287 and that range 1.28 Å⁻¹, while for ε∞ DD-PBE0's share is 1.11 over r²SCAN's ε∞ of the cell. The structures are from the one k-point (¼, ¼, ¼), and the levels and masses from a 2×2×2 mesh that includes Γ. Permittivities are by perturbation theory, with the field on a shifted 2×2×2 mesh in r²SCAN, and at that one k-point in DD-PBE0, which lowered a hybrid's ε∞ by 1% in a cell of InGaZnO₄. The middle of the smooth cutoff is at 540 eV, or 510 in the hybrids and 570 in TASK, and the ageing's trials were at 330.", "film's_making": "The film is modelled by 6 cubic and periodic cells of 165 atoms, with no surface and no hydrogen of their own. They're fully oxidised (Al at +3, Sn at +4, Zn at +2), so no cation dopes them, and they have no carriers. A learned potential cooled each from a melt, at 30 K/ps from 1,900 to 700 K, at no pressure. Its cations began mixed at random, and cells so small can't show whether they would separate. r²SCAN relaxed the cells to zero pressure, though a cube keeps a shear stress, mostly of 1 to 2 GPa, and aged them: it put a vacancy (neutral, and +2) or a proton at each O, or a hydride beside each metal atom, relaxed, undid that and relaxed again, and kept forms that were over 0.04 eV lower with no O–O or metal–metal bond. A wider search can still find lower ones. A sputtered or ALD film isn't made so, and its structure may differ.", "definitions": "The gap is from the highest filled level to the lowest empty one. The former is a localised tail state, so it isn't a Tauc gap. An edge's zero is the electrostatic potential within 0.5 Å of the O nuclei, less the free atom's, as a mean. It depends on the PAW datasets, so only changes between films in one method mean anything. Those aren't band offsets, since the zero moves with O's neighbours, as a core level does. The mass is the mean of three at the conduction band's minimum, with no carriers. The ions' part is harmonic and at fixed strain, and one soft mode can raise it greatly, so a film's is its cells' median. A metal atom is bonded to each O within 2.35 Å for Al, 2.6 Å for Sn and 2.5 Å for Zn. The number of atoms that a state is spread over is the inverse of the sum of their shares' squares. Bragg strength is the mean of the three largest |⟨exp(ik·r)⟩|², and crystal-like atoms are counted by Steinhardt's q₆, each for the more ordered of the cations and the anions. A cell that passed 0.35 or 25% was dropped.", "known_errors": "The following tests are of the same methods in amorphous In–Ga–Zn oxides, and not in this film. In one cell of InGaZnO₄, Γ alone gave gaps within 0.05 eV (1.1%) of this mesh's in r²SCAN, TASK, HSE06, PBE0, DD-RSH-CAM and G₀W₀, and finer meshes raised r²SCAN's ε∞ by 0.4%. G₀W₀'s gap there, at Γ, was 21% wider from HSE06 than from r²SCAN. Before any ageing, eight cells of InGaZnO₄ that were three times as large had mean gaps at Γ 11 ± 4% narrower in r²SCAN and 7 ± 2% in HSE06 than eight of 168 atoms (with standard errors). So the gap isn't converged in size, probably since a larger cell holds a deeper tail state. In r²SCAN those cells were 1.3 ± 0.8% denser, and their mean bonds 0.1 to 0.2% longer. For ten cells drawn at random across the films, r²SCAN in VASP (at 600 eV, with its own PAW datasets) gave gaps at Γ 1.2 to 2.7% narrower than our DFT code's, and pressures of 0.8 to 1.1 GPa, which our DFT code's stiffnesses turn into 0.8 to 1.2% more volume. With harder datasets, at 750 eV and Γ alone, one of them had −0.6 GPa.", "lab_check": "Measured amorphous oxides with Sn, Si or Mg were compared with the nearest of our films, or with a mean of two. Films with W, Al, Hf or any other added cation weren't checked, nor were any masses, edges or permittivities. Four densities, of In–Si and In–Sn oxides, were 7.2% off in r²SCAN (root mean square), and their changes by 60% of the measured ones, which misses our bars of 5 and 50%. In–Si's three were 5 to 9% too high and In–Sn's 4% too low, but they were measured in different ways. With no bar set, ours were 16 and 21% denser than an ALD Sn–Zn oxide and SnO₂ from solution. The peaks of nine In–O, Sn–O and Zn–O bond lengths were 0.8% off (root mean square), within our bar of 2%. Against six measured gaps of oxides with Sn or Mg, HSE06's were 17 to 45% too narrow (31% on average), which misses our bar of 15%, r²SCAN's 63% and TASK's 36%, while DD-RSH-CAM's were on average 18% too wide. HISS's and DD-PBE0's were 12 and 15% off, either way (root mean squares). No method gave the changes from film to film better than guessing none, though the papers' ways of reading a gap differ by about as much as their films do. A measured gap is an extrapolated onset, which leaves out the tail states that set these.", "cell": 6, "structure_in_r²SCAN": {"cube's_side_Å": 12.6498, "positions_Å": ["Al 3.697 10.914 0.685", "Al 9.888 2.046 9.806", "Al 4.274 4.265 6.836", "Al 2.739 3.536 11.084", "Al 5.072 0.016 12.008", "Al 10.062 9.115 5.753", "Al 1.375 2.859 6.785", "Al 5.495 4.058 9.742", "Al 7.556 7.114 6.849", "Al 8.665 11.606 10.522", "Sn 12.340 1.518 4.614", "Sn 10.158 12.159 5.679", "Sn 1.881 12.138 2.920", "Sn 6.357 9.087 9.365", "Sn 1.468 0.491 12.471", "Sn 0.340 9.502 7.832", "Sn 9.389 5.923 4.691", "Sn 9.933 10.102 0.856", "Sn 7.120 11.005 6.088", "Sn 11.558 8.343 11.243", "Sn 11.892 11.458 10.390", "Sn 7.341 8.442 3.105", "Sn 10.927 3.994 2.202", "Sn 5.499 11.859 8.836", "Sn 12.030 0.749 7.809", "Sn 7.695 3.992 7.190", "Sn 3.488 5.339 1.286", "Sn 0.794 9.545 1.245", "Sn 11.353 4.271 7.209", "Sn 8.473 4.363 12.097", "Zn 5.219 0.571 2.307", "Zn 2.097 11.839 9.175", "Zn 8.180 1.157 7.425", "Zn 3.298 9.124 9.397", "Zn 11.187 0.324 1.865", "Zn 6.497 1.002 4.765", "Zn 7.181 1.728 10.345", "Zn 11.538 7.172 6.886", "Zn 5.535 3.138 0.279", "Zn 6.933 9.952 12.623", "Zn 4.449 3.453 3.458", "Zn 8.590 7.457 11.649", "Zn 5.819 6.069 4.733", "Zn 1.024 6.413 9.691", "Zn 9.182 2.667 4.883", "Zn 10.240 6.851 1.623", "Zn 12.196 9.755 4.077", "Zn 2.049 8.568 4.648", "Zn 3.926 6.451 9.147", "Zn 4.307 8.139 1.887", "Zn 2.759 5.540 4.147", "Zn 6.926 5.277 1.803", "Zn 8.254 1.838 1.818", "Zn 11.200 2.263 12.503", "Zn 3.292 1.332 5.164", "Zn 10.886 5.058 10.143", "Zn 4.778 8.682 6.628", "Zn 0.396 2.760 9.880", "Zn 9.125 6.724 9.033", "Zn 1.200 2.981 2.104", "Zn 2.478 10.821 6.133", "Zn 1.710 6.175 6.863", "Zn 2.535 7.598 12.166", "Zn 4.699 10.547 3.916", "Zn 3.369 1.827 8.602", "Zn 12.371 6.557 4.192", "Zn 5.818 6.675 11.734", "Zn 8.242 11.656 3.239", "Zn 9.517 9.568 8.572", "Zn 0.366 5.154 12.298", "O 8.611 10.848 12.092", "O 10.545 10.513 4.700", "O 6.674 3.466 10.964", "O 9.417 4.172 3.627", "O 6.455 6.656 3.030", "O 7.304 10.908 9.624", "O 3.431 5.634 7.499", "O 1.202 1.765 8.265", "O 1.527 2.146 5.156", "O 12.111 6.352 10.953", "O 12.324 3.094 3.371", "O 0.056 11.591 8.416", "O 11.411 8.107 4.926", "O 1.398 11.425 1.040", "O 3.732 3.923 12.452", "O 7.172 0.643 2.806", "O 5.683 0.487 10.422", "O 3.249 2.814 6.863", "O 4.812 8.060 8.507", "O 2.290 10.156 8.111", "O 9.858 8.228 10.119", "O 1.825 6.001 0.445", "O 12.087 0.589 0.061", "O 4.472 4.699 5.103", "O 0.596 8.315 12.401", "O 7.596 5.395 5.548", "O 2.942 9.303 0.763", "O 6.164 7.595 5.895", "O 5.478 1.244 0.510", "O 9.078 7.233 3.191", "O 1.387 4.525 10.421", "O 3.838 11.661 2.350", "O 3.668 9.443 5.271", "O 11.456 0.965 9.791", "O 9.070 7.572 5.980", "O 7.399 6.039 0.048", "O 10.830 5.921 8.267", "O 8.098 9.297 1.463", "O 7.454 2.386 5.888", "O 8.977 10.399 6.739", "O 11.593 9.528 2.042", "O 9.121 5.646 10.708", "O 10.163 2.107 1.620", "O 7.844 8.287 8.269", "O 11.227 5.569 5.570", "O 5.250 5.679 10.222", "O 2.637 4.101 2.787", "O 11.040 9.062 7.351", "O 4.753 1.673 3.967", "O 7.758 9.965 4.316", "O 7.509 3.404 0.945", "O 4.739 10.325 9.957", "O 8.241 12.468 5.174", "O 6.685 0.025 7.460", "O 4.379 6.944 0.291", "O 11.432 10.356 12.067", "O 5.852 10.202 7.458", "O 0.664 7.416 7.942", "O 1.506 6.717 4.984", "O 11.246 3.371 9.126", "O 11.607 5.881 2.620", "O 2.574 12.215 4.807", "O 8.779 0.710 10.457", "O 0.760 4.487 7.174", "O 12.529 9.464 9.834", "O 3.950 3.160 9.834", "O 1.690 2.107 11.280", "O 5.401 11.061 0.104", "O 3.425 6.736 2.824", "O 1.117 11.971 10.819", "O 10.020 0.530 7.419", "O 8.379 2.632 8.757", "O 3.347 12.309 12.212", "O 12.202 12.561 5.961", "O 5.539 9.302 2.687", "O 10.344 1.198 4.465", "O 9.867 3.023 11.327", "O 12.069 2.452 6.548", "O 1.996 1.236 1.706", "O 7.743 5.779 8.053", "O 3.667 12.632 8.367", "O 12.433 3.631 0.703", "O 5.714 3.892 7.899", "O 10.137 8.078 0.131", "O 0.846 9.725 5.885", "O 2.588 7.506 10.208", "O 1.385 9.866 3.199", "O 9.575 3.753 6.512", "O 9.710 11.743 1.979", "O 5.207 4.353 1.936", "O 5.644 11.815 4.986", "O 9.877 5.020 0.794", "O 10.089 11.102 9.645", "O 12.615 0.053 3.227", "O 6.815 8.386 11.228"], "greatest_shear_stress_from_being_held_cubic_GPa": 0.8}, "network_in_r²SCAN": {"percent_of_atoms_by_their_number_of_bonds": {"Al": {"4": 60, "5": 40}, "Sn": {"5": 15, "6": 85}, "Zn": {"3": 2, "4": 75, "5": 22}, "O": {"3": 54, "4": 46}}, "bonds'_quartiles_Å": {"Al–O": [1.776, 1.802, 1.856], "Sn–O": [2.027, 2.066, 2.113], "Zn–O": [1.941, 1.996, 2.062]}, "percent_of_linked_polyhedra_that_share": {"a corner": 79, "an edge": 21, "a face": 0}, "radius_of_a_cell's_widest_void_to_the_nuclei_Å": 2.5, "Bragg_strength": 0.2, "percent_of_crystal-like_atoms": 2, "mean_Bader_charges_e": {"Al": 2.57, "Sn": 2.55, "Zn": 1.32, "O": -1.36}}, "edge_states_in_HSE06": {"highest_filled": {"atoms_that_it_is_spread_over": 12, "percent_on": {"Al": 0, "Sn": 1, "Zn": 13, "O": 86}}, "lowest_empty": {"atoms_that_it_is_spread_over": 146, "percent_on": {"Al": 3, "Sn": 18, "Zn": 28, "O": 51}}}, "warnings_on_these_values": ["permittivities: soft_polar_mode", "DD-PBE0's ε∞: coarse_field_mesh"], "values": {"gap, in eV": {"r²SCAN": 1.6, "TASK": 2.54, "HSE06": 2.75, "HISS": 3.7, "DD-PBE0": 3.82, "DD-RSH-CAM": 4.62}, "valence edge against a reference at the O atoms, in eV": {"r²SCAN": -10.11, "TASK": -10.6, "HSE06": -10.96, "HISS": -12.0, "DD-PBE0": -11.65, "DD-RSH-CAM": -12.45}, "conduction edge against a reference at the O atoms, in eV": {"r²SCAN": -8.52, "TASK": -8.06, "HSE06": -8.21, "HISS": -8.3, "DD-PBE0": -7.82, "DD-RSH-CAM": -7.83}, "electron's effective mass, in m₀": {"r²SCAN": 0.266, "TASK": 0.323, "HSE06": 0.287}, "optical permittivity ε∞": {"r²SCAN": 3.88, "DD-PBE0": 3.47}, "ions' part of the static permittivity": {"r²SCAN": 8.1}, "density, in g/cm³": {"r²SCAN": 5.56}, "mean Al–O bond, in Å": {"r²SCAN": 1.825}, "mean Sn–O bond, in Å": {"r²SCAN": 2.078}, "mean Zn–O bond, in Å": {"r²SCAN": 2.008}, "mean number of bonds of Al": {"r²SCAN": 4.4}, "mean number of bonds of Sn": {"r²SCAN": 5.85}, "mean number of bonds of Zn": {"r²SCAN": 4.2}, "mean number of bonds of O": {"r²SCAN": 3.46}}, "ageing_in_r²SCAN": {"trials": 1255, "distinct_lower_forms_found,_summed_over_their_rounds": 5, "lower_forms_taken": 4, "each_cell's_fall_in_energy_eV": [1.72], "like_trials_afterwards_at_random_sites": 24, "falls_of_over_0.04_eV_in_those": []}, "note_on_the_runs": "A run of the ageing, or of its test, holds up to about 50 relaxations, of which only the longest gives the steps and atoms below. A figure in a warning there is one run's.", "run_times": ["anneals by molecular dynamics, and relaxations with a learned potential, and not DFT, 3 runs (165 atoms): 97 to 945 s each on one shared H100.", "r²SCAN relaxation of the atoms and the volume, in our DFT code, 5 runs (165 atoms): 34 to 101 s each on 16 vCPUs (AMD EPYC).", "rough r²SCAN relaxations that age the cell, in our DFT code, 420 runs (164 to 166 atoms): 83 to 1,999 s each on 8 vCPUs (AMD EPYC, Intel Xeon).", "r²SCAN relaxations of the ageing's lower forms, in our DFT code, 4 runs (165 atoms): 40 to 73 s each on 16 vCPUs (AMD EPYC).", "permittivities by perturbation theory, in r²SCAN and then DD-PBE0, in our DFT code (165 atoms): 76 s on one H100.", "single points in r²SCAN, TASK, HSE06, HISS, DD-PBE0, DD-RSH-CAM, with the search for lower states, in our DFT code (165 atoms): 212 s on one H100.", "effective masses by perturbation theory, in r²SCAN, TASK and HSE06, in our DFT code (165 atoms): 21 s on one H100.", "r²SCAN relaxations that test the cell's ageing, in our DFT code (164 atoms): 2,580 s on 16 vCPUs (Intel Xeon)."]}